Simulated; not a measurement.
{"material": "amorphous Ta₀.₇Mg₀.₃O₂.₀₅ on monolayer WSe₂", "family": "amorphous insulators on monolayer channels", "design": {"channel": "WSe2", "host": "Ta", "guest": "Mg", "share": 0.3, "nitrogen": 0}, "what": "one cell of amorphous Ta₀.₇Mg₀.₃O₂.₀₅", "formula": "Mg10Ta24O70", "method": "Quenched from the melt with the learned potential PET-MAD, which also gave the vibrations, and relaxed with its cell in r²SCAN (our DFT code). The gap with vibrations is from one snapshot, so its difference from the gap at rest is noisy. A gap is at Γ. It passes over one filled level for every 20 anions, and up to as many empty ones that are spread over fewer than ten atoms. The optical permittivity is from r²SCAN in VASP.", "check_against_measurements": {"summary": "This method failed its check, against 20 barriers for holes by photoemission on MoS₂ and WS₂ of one or more layers. A change of insulator was 1.31 eV off (root mean square), where 0.5 was allowed and predicting no change gives 1.28. The values were 1.0 eV off, and the worst, one each of TiO₂ and ZnO, 2.5 eV. Three changes of channel on silica were 0.95 eV off, against 0.57. Six conduction edges by internal photoemission were from 0.4 eV too low to 1.4 eV too high. These figures are from before hydrogen was tethered to the anions in the melt. The channel's gap, which the barrier for electrons subtracts, is unchecked, as are the density, the permittivity and the bonds.", "properties": {}}, "caveats": ["By our own rule, a cell is partly crystallised if its cations' strongest Bragg peak is over half a perfect crystal's. Glassy ones have 0.15 to 0.4 of it, and some lie between.", "The hybrid's gaps of these glasses can miss those of real films by about 2 eV either way. Silica's is 9.9 eV against a measured 8.9 (Afanas'ev and Stesmans, 2000)."], "quench_ps": 14.7, "partly_crystallised": false, "density_g_cm3": 6.607, "optical_permittivity_zz": 3.665, "gap_ev": {"r2scan": 4.148, "hse06": 5.247, "dielectric_dependent_pbe0": 6.234, "dielectric_dependent_pbe0_with_vibrations": 6.12}, "cations": {"Mg": {"anions_around": 4.9, "median_bond_angstrom": 2.044}, "Ta": {"anions_around": 5.667, "median_bond_angstrom": 1.95}}, "largest_force_left_ev_angstrom": 0.029, "structure_from_learned_potential": {"lattice_angstrom": [[11.331, 0.0, 0.0], [0.0, 11.331, 0.0], [0.0, 0.0, 11.331]], "sites_fractional": [["O", 0.232, 0.498, 0.415], ["O", 0.4262, 0.9444, 0.7109], ["Ta", 0.0221, 0.6936, 0.829], ["O", 0.0432, 0.8106, 0.9548], ["Mg", 0.5014, 0.7399, 0.2283], ["O", 0.4169, 0.2603, 0.8933], ["O", 0.2827, 0.6386, 0.651], ["O", 0.0119, 0.0758, 0.8857], ["Ta", 0.1183, 0.2547, 0.6636], ["O", 0.4694, 0.6839, 0.0609], ["O", 0.062, 0.404, 0.2891], ["O", 0.1419, 0.4205, 0.6261], ["Ta", 0.0317, 0.7267, 0.429], ["O", 0.635, 0.1071, 0.1341], ["O", 0.1781, 0.3253, 0.8305], ["Ta", 0.6222, 0.9862, 0.3957], ["Ta", 0.4933, 0.3486, 0.5604], ["O", 0.2441, 0.9244, 0.596], ["Ta", 0.3945, 0.1724, 0.3071], ["O", 0.3789, 0.4966, 0.9018], ["Ta", 0.0723, 0.419, 0.455], ["O", 0.8491, 0.9533, 0.7207], ["Mg", 0.2414, 0.4081, 0.2515], ["Mg", 0.5273, 0.486, 0.3243], ["O", 0.5551, 0.1312, 0.36], ["Ta", 0.5527, 0.7808, 0.9264], ["O", 0.8007, 0.265, 0.1226], ["O", 0.8001, 0.4751, 0.6962], ["O", 0.2548, 0.1564, 0.6895], ["O", 0.3948, 0.4991, 0.2047], ["O", 0.238, 0.923, 0.847], ["O", 0.6258, 0.6278, 0.2804], ["O", 0.8381, 0.7178, 0.4164], ["Mg", 0.1091, 0.0, 0.5147], ["O", 0.6353, 0.3801, 0.2448], ["O", 0.6041, 0.8797, 0.8013], ["Ta", 0.1644, 0.0807, 0.2117], ["Mg", 0.9338, 0.3966, 0.1669], ["O", 0.9665, 0.2905, 0.7356], ["O", 0.2317, 0.2313, 0.2584], ["O", 0.6988, 0.9102, 0.5318], ["Mg", 0.2532, 0.4949, 0.7491], ["Mg", 0.8367, 0.826, 0.598], ["O", 0.1133, 0.5577, 0.8402], ["Ta", 0.9029, 0.1827, 0.0176], ["O", 0.842, 0.0153, 0.0621], ["O", 0.405, 0.7546, 0.8404], ["Ta", 0.7836, 0.6683, 0.2679], ["O", 0.2156, 0.6437, 0.0846], ["O", 0.6837, 0.7219, 0.6611], ["O", 0.6127, 0.3312, 0.7099], ["O", 0.6963, 0.7011, 0.9193], ["Ta", 0.3496, 0.5602, 0.0585], ["Ta", 0.2698, 0.2736, 0.9569], ["O", 0.6008, 0.5415, 0.8055], ["O", 0.4775, 0.1855, 0.5966], ["O", 0.1906, 0.7337, 0.4517], ["O", 0.7857, 0.8027, 0.1711], ["O", 0.4958, 0.9618, 0.5092], ["Ta", 0.2998, 0.8047, 0.7107], ["O", 0.9816, 0.8731, 0.4968], ["O", 0.8671, 0.548, 0.2023], ["O", 0.4538, 0.2457, 0.165], ["Ta", 0.8906, 0.1039, 0.7385], ["Ta", 0.3628, 0.0621, 0.6005], ["O", 0.0155, 0.7706, 0.2688], ["O", 0.0109, 0.5747, 0.4887], ["O", 0.4025, 0.4046, 0.6934], ["O", 0.3302, 0.035, 0.2293], ["O", 0.9797, 0.3325, 0.0027], ["Ta", 0.7106, 0.9611, 0.1397], ["O", 0.5872, 0.8929, 0.0414], ["Mg", 0.1019, 0.7637, 0.1205], ["Mg", 0.9326, 0.93, 0.3216], ["O", 0.5771, 0.8893, 0.2741], ["Ta", 0.5673, 0.8536, 0.6379], ["O", 0.0275, 0.1371, 0.1303], ["Ta", 0.3336, 0.6238, 0.4802], ["O", 0.1294, 0.7718, 0.7324], ["O", 0.1118, 0.2549, 0.4939], ["O", 0.811, 0.1721, 0.8777], ["Ta", 0.757, 0.617, 0.7794], ["O", 0.892, 0.5774, 0.8842], ["O", 0.032, 0.0978, 0.6395], ["Ta", 0.5207, 0.3995, 0.8322], ["O", 0.7875, 0.178, 0.624], ["O", 0.4646, 0.5139, 0.493], ["O", 0.6011, 0.3644, 0.9816], ["O", 0.221, 0.1208, 0.0062], ["O", 0.6527, 0.3698, 0.495], ["O", 0.9044, 0.3703, 0.4928], ["O", 0.153, 0.9305, 0.1123], ["Mg", 0.9959, 0.4228, 0.8562], ["O", 0.4428, 0.7544, 0.5928], ["O", 0.3969, 0.6983, 0.3536], ["Ta", 0.6186, 0.2792, 0.1255], ["O", 0.2508, 0.3936, 0.0685], ["O", 0.0816, 0.0218, 0.3401], ["O", 0.775, 0.9994, 0.3096], ["Ta", 0.1294, 0.9744, 0.9485], ["O", 0.3089, 0.0984, 0.4482], ["O", 0.4158, 0.3147, 0.4095], ["Ta", 0.7811, 0.343, 0.5967], ["O", 0.8997, 0.7097, 0.7118]]}, "structure_after_r2scan": {"lattice_angstrom": [[11.162, -0.104, -0.155], [-0.104, 11.503, -0.113], [-0.155, -0.113, 11.173]], "sites_fractional": [["O", 0.2361, 0.5011, 0.4131], ["O", 0.4254, 0.9477, 0.7227], ["Ta", 0.0283, 0.6844, 0.8215], ["O", 0.0427, 0.8055, 0.9454], ["Mg", 0.505, 0.7711, 0.219], ["O", 0.4113, 0.2599, 0.8847], ["O", 0.2974, 0.6419, 0.6401], ["O", 0.0026, 0.0659, 0.882], ["Ta", 0.1129, 0.2481, 0.6603], ["O", 0.4558, 0.6852, 0.0586], ["O", 0.0619, 0.4021, 0.2879], ["O", 0.1542, 0.4091, 0.6241], ["Ta", 0.0364, 0.7183, 0.4315], ["O", 0.6271, 0.1151, 0.1465], ["O", 0.1607, 0.3108, 0.8338], ["Ta", 0.6433, 0.0082, 0.4175], ["Ta", 0.4877, 0.3568, 0.5404], ["O", 0.2465, 0.9291, 0.5956], ["Ta", 0.3975, 0.1637, 0.3054], ["O", 0.3719, 0.491, 0.9004], ["Ta", 0.0697, 0.4148, 0.4554], ["O", 0.8291, 0.9442, 0.7083], ["Mg", 0.2542, 0.3956, 0.2585], ["Mg", 0.5316, 0.5285, 0.3071], ["O", 0.556, 0.1436, 0.3746], ["Ta", 0.5533, 0.7775, 0.9343], ["O", 0.7973, 0.2672, 0.1238], ["O", 0.7991, 0.4787, 0.6938], ["O", 0.2492, 0.1541, 0.6882], ["O", 0.3928, 0.4961, 0.1992], ["O", 0.2351, 0.917, 0.8451], ["O", 0.6353, 0.6563, 0.2529], ["O", 0.8419, 0.6911, 0.4197], ["Mg", 0.1045, 0.9916, 0.5176], ["O", 0.6305, 0.3967, 0.2555], ["O", 0.608, 0.8878, 0.8242], ["Ta", 0.158, 0.0748, 0.2114], ["Mg", 0.9327, 0.4026, 0.1598], ["O", 0.9508, 0.2907, 0.7209], ["O", 0.2275, 0.2208, 0.2627], ["O", 0.6934, 0.8805, 0.5183], ["Mg", 0.2665, 0.502, 0.7405], ["Mg", 0.8312, 0.8044, 0.5899], ["O", 0.1179, 0.5496, 0.8265], ["Ta", 0.8948, 0.1816, 0.014], ["O", 0.8234, 0.0217, 0.0566], ["O", 0.4115, 0.7516, 0.832], ["Ta", 0.7995, 0.678, 0.2575], ["O", 0.2007, 0.6344, 0.076], ["O", 0.6789, 0.7248, 0.6783], ["O", 0.6373, 0.3198, 0.7359], ["O", 0.6982, 0.7012, 0.9312], ["Ta", 0.3401, 0.5568, 0.0545], ["Ta", 0.2658, 0.2668, 0.9565], ["O", 0.6048, 0.5352, 0.8139], ["O", 0.4613, 0.2102, 0.6078], ["O", 0.1996, 0.7383, 0.4423], ["O", 0.8076, 0.8351, 0.2012], ["O", 0.5412, 0.0107, 0.5619], ["Ta", 0.3021, 0.8088, 0.7049], ["O", 0.9793, 0.8622, 0.4948], ["O", 0.8672, 0.555, 0.1811], ["O", 0.449, 0.2467, 0.1659], ["Ta", 0.8784, 0.0916, 0.7297], ["Ta", 0.3719, 0.0672, 0.6095], ["O", 0.0109, 0.7487, 0.2673], ["O", 0.0253, 0.5715, 0.4998], ["O", 0.418, 0.4182, 0.6856], ["O", 0.3287, 0.0323, 0.2207], ["O", 0.9735, 0.3288, 0.9979], ["Ta", 0.7036, 0.9757, 0.1537], ["O", 0.5819, 0.877, 0.0719], ["Mg", 0.0955, 0.7574, 0.1157], ["Mg", 0.9275, 0.9228, 0.3171], ["O", 0.5762, 0.9162, 0.2979], ["Ta", 0.5745, 0.8638, 0.6529], ["O", 0.0213, 0.1316, 0.1267], ["Ta", 0.3394, 0.6284, 0.4686], ["O", 0.1327, 0.7627, 0.7196], ["O", 0.1014, 0.2491, 0.4891], ["O", 0.8044, 0.1661, 0.8684], ["Ta", 0.7551, 0.6141, 0.787], ["O", 0.8974, 0.5783, 0.8886], ["O", 0.0243, 0.0905, 0.6383], ["Ta", 0.5266, 0.389, 0.8298], ["O", 0.7803, 0.1632, 0.6074], ["O", 0.4742, 0.5206, 0.479], ["O", 0.5951, 0.3689, 0.994], ["O", 0.2185, 0.1144, 0.005], ["O", 0.6536, 0.3571, 0.5049], ["O", 0.9018, 0.3724, 0.4924], ["O", 0.1417, 0.9252, 0.111], ["Mg", 0.0002, 0.4181, 0.8534], ["O", 0.446, 0.779, 0.5808], ["O", 0.4103, 0.6949, 0.3389], ["Ta", 0.6162, 0.2903, 0.1371], ["O", 0.2436, 0.3841, 0.069], ["O", 0.0799, 0.0125, 0.3407], ["O", 0.7847, 0.0267, 0.3232], ["Ta", 0.1247, 0.9694, 0.9447], ["O", 0.3268, 0.0837, 0.4488], ["O", 0.393, 0.3155, 0.4021], ["Ta", 0.7887, 0.3352, 0.6081], ["O", 0.9003, 0.7013, 0.7088]]}, "run_times": ["r²SCAN and HSE06 on the channel in our DFT code, 2 runs (3 to 12 atoms): 24 to 45 s each on 16 vCPUs (AMD EPYC, Intel Xeon).", "melt, quench and vibrations of the glass with PET-MAD, 6 runs (104 atoms): 2,149 to 2,491 s each on 4 vCPUs (AMD EPYC).", "r²SCAN relaxation of the glass in our DFT code, 6 runs (104 atoms): 191 to 600 s each on 16 vCPUs (AMD EPYC, Intel Xeon).", "levels of the glass in our DFT code, once with HSE06 and twice with dielectric-dependent PBE0, 6 runs (104 atoms): 211 to 455 s each on 16 vCPUs (AMD EPYC, Intel Xeon).", "melt and quench of the film with PET-MAD, 16 runs (134 atoms): 938 to 2,247 s each on 4 vCPUs (AMD EPYC, Intel Xeon).", "relaxation of the sheet on the film with PET-MAD and D3, 16 runs (170 atoms): 313 to 1,190 s each on 4 vCPUs (AMD EPYC, Intel Xeon).", "r²SCAN+rVV10 relaxation of the stack in our DFT code, 16 runs (170 atoms): 83 to 154 s each on 16 vCPUs (AMD EPYC)."]}